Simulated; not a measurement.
{"formula": "Sc4Pt2Sn", "space_group": "P6_3/mmc", "property": "Mössbauer parameters", "of": {"nucleus": "119Sn"}, "method": {"name": "r²SCAN", "program": "dft", "known_error": "In our tests its isomer shifts missed 27 measured ones by 0.12 mm/s on average, and its splittings were typically a quarter off, and too large for tin(II)."}, "notes": ["The parameters are for atoms at rest. Velocities are for the γ ray of 23.87 keV. The splitting has the sign of eQVzz, for the excited level's tabulated quadrupole moment Q of −132 mb (Stone, IAEA, INDC(NDS)-0833, 2021).", "The isomer shift is against CaSnO₃ or SnO₂, from the density at the nucleus by a straight line that is fitted to the measured shifts of 27 sites. How well it ranks similar crystals hasn't been tested.", "Spin–orbit coupling is left out, which can move the gradients at and beside Pt and Sn. In our tests it moved some heavy elements' by next to nothing, and Bi's in Bi₂Se₃ by over half."], "values": {"sites": {"Sn": {"isomer_shift_mm_per_s": 1.99, "quadrupole_splitting_mm_per_s": -1.6, "Vzz_1e21_V_per_m2": 19.3, "asymmetry": 0, "Vzz_axis": "along c"}}}, "structure": {"cell": {"a": 4.763, "c": 14.428}, "sites": [["Sc", "2a", 0, 0, 0], ["Sc", "2c", "1/3", "2/3", 0.25], ["Sc", "4f", "1/3", "2/3", 0.6269], ["Pt", "4f", "1/3", "2/3", 0.0582], ["Sn", "2b", 0, 0, 0.25]], "relaxed_in": "r²SCAN", "starting_structure": "a calculated one from the Alexandria database"}, "ground_state": {"method": "r²SCAN", "program": "dft", "energy_above_hull_meV_per_atom": 83, "magnetic_order": "none"}, "notes_on_the_results": {"notes": ["By Löwdin's projections, Sn's valence shell holds 1.44 s and 3.46 p electrons, of which the p orbital along the axis of Vzz holds 1.07 electrons, and the two across it 1.19 each on average. These counts move charge from anions to cations, so they compare only between sites with like neighbours, and to about 0.03 electron. In our tests an imbalance of under 0.2 electron followed the gradient poorly. In a few test crystals an s electron was worth about +3.6 mm/s of shift, and a p electron −0.4."]}, "run_times": {"this_property": ["r²SCAN single point with electric field gradients (14 atoms, 980 k-points): 15 s on 16 vCPUs (Intel Xeon).", "r²SCAN single point with electric field gradients (14 atoms, 484 k-points): 64 s on 4 vCPUs (Intel Xeon).", "r²SCAN single point (14 atoms, 484 k-points): 1.8 min on 4 vCPUs (Intel Xeon).", "Together these used 16 vCPU-minutes."]}}